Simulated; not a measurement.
{"formula": "ScAl2Ge", "space_group": "P4/mmm", "property": "orbital make-up of the electronic states", "method": {"name": "r²SCAN, with Löwdin's projections of the states", "program": "our DFT code", "known_error": "In our tests on 61 crystals, our DFT code and VASP agreed within 0.05 eV on a centre and 1 point on a share nine times in ten, but another choice of orbitals often changes a share by 10 to 60% of itself, and typically moves a centre by 0.1 eV, or by 0.3 for an early metal's d and 0.7 for a metal's p."}, "notes": ["Our DFT code projects the states on free atoms' orbitals, made orthogonal by Löwdin's method, and our own script averages over energy, so counts and shares are approximate.", "A shell's centre is the mean energy of the middle 80% of its filled states, over all its element's atoms, and its marks are the means around their 10% and 90% points. Its count includes its share of the bonds, so a formally empty shell has one too.", "Energies are from the Fermi level, and states are counted down to −17 eV. A shell may have gaps between its marks, so its centre is a mean and needn't be a level. Weight in a distant band can pull a mark far out, and the centre too.", "Densities of states are of both spins, and are converged to about 5%, except beside narrow peaks and in dips. Those at the Fermi level are averaged over about 0.1 eV, so beside a steep edge they take in its tail.", "The rest of the states lies in shells that aren't named, such as most elements' outer s, or in no orbital, as between the atoms. Most metals' empty p shells aren't projected on, so their neighbours' counts and shares take in part of that weight.", "The d shell of Sc is wide enough to take in part of the neighbours' states, so its weight in the filled states and at the Fermi level can be too high."], "caution": "The crystal's structure or ground state is in some doubt; see the notes after the results.", "structure": {"cell": {"a": 3.995, "c": 4.325}, "sites": [["Sc", "1a", 0, 0, 0], ["Al", "2e", 0, 0.5, 0.5], ["Ge", "1c", 0.5, 0.5, 0]], "relaxed_in": "r²SCAN", "starting_structure": "a calculated one from the Alexandria database"}, "values": {"filled_shells": {"Sc 3d": {"electrons_per_atom": 2.2, "centre_eV": -2.47, "lower_mark_eV": -6.3, "upper_mark_eV": -0.4}, "Al 3p": {"electrons_per_atom": 2.1, "centre_eV": -4.07, "lower_mark_eV": -9.5, "upper_mark_eV": -0.8}, "Ge 4s": {"electrons_per_atom": 1.4, "centre_eV": -8.58, "lower_mark_eV": -11.0, "upper_mark_eV": -2.2}, "Ge 4p": {"electrons_per_atom": 2.8, "centre_eV": -3.83, "lower_mark_eV": -7.1, "upper_mark_eV": -1.5}}, "states_at_the_fermi_level_per_eV_per_atom": 0.35, "mean_states_per_eV_per_atom_in_ranges_from_the_fermi_level": {"−1.5 to 0 eV": 0.36, "−0.3 to 0 eV": 0.34, "0 to 0.3 eV": 0.41, "0 to 1.5 eV": 0.48}, "shares_at_the_fermi_level_percent": {"Sc 3d": 34, "Al 3p": 34, "Ge 4p": 12, "Ge 4s": 6, "the rest": 13}, "states_at_the_fermi_level_per_eV_per_atom_of_its_element": {"Sc 3d": 0.48, "Al 3p": 0.24, "Ge 4s": 0.091, "Ge 4p": 0.17}}, "ground_state": {"method": "r²SCAN", "program": "our DFT code", "energy_above_hull_meV_per_atom": 79, "magnetic_order": "none"}, "notes_on_the_results": {"notes": ["Within 1.5 eV of the Fermi level the density of states, per eV and atom and averaged over about 0.1 eV, is highest (0.75) at the upper end of that range. Within 1.5 eV of the Fermi level it is lowest (0.26) at −1.40 eV.", "The remaining notes are on the crystal's structure and ground state.", "Another structure of this formula, one from Alexandria in space group I4/mmm, lies 35 meV per atom below the crystal."]}, "run_times": {"this_property": ["Our DFT code, r²SCAN single point with density of states (4 atoms, 648 k-points, 4,335-point k-mesh for the density of states): 15 s on 4 vCPUs (Intel Xeon)."]}}